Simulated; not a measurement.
{"formula": "BaMgSe2", "space_group": "Cmcm", "property": "effective masses", "method": {"name": "r²SCAN+rVV10 without spin–orbit coupling or phonons, as the bare bands' conductivity masses, averaged over each edge's carriers at 300 K", "program": "The DFT code and BoltzTraP2 26.3.1", "known_error": "In our tests against HSE06 with spin–orbit coupling, r²SCAN's mean masses were 8% off for the electrons of 12 semiconductors and 13% off for the holes of nine, which were mostly too light."}, "notes": ["A carrier's mass is the harmonic mean over directions.", "The distance to the next band is the least at one k-point, among the states within 0.1 eV of the edge.", "Coordinates of k are in the reciprocal axes of the conventional cell.", "The remaining notes are on the crystal's structure and ground state.", "The gap in r²SCAN+rVV10 is typically 20 to 30% too narrow, by our tests."], "structure": {"cell": {"a": 4.306, "b": 14.663, "c": 7.44}, "sites": [["Ba", "4c", 0, 0.3818, 0.25], ["Mg", "4c", 0, 0.1177, 0.25], ["Se", "4a", 0, 0, 0], ["Se", "4c", 0, 0.7117, 0.25]], "relaxed_in": "r²SCAN+rVV10", "starting_structure": "a calculated one, made by putting other elements into a structure from the Materials Project or the Crystallography Open Database and relaxing it with the learned potential PET-OMat"}, "values": {"electron_mass_mₑ": 0.46, "electron_masses_by_direction_mₑ": {"along a": 0.33, "along b": 0.48, "along c": 0.72}, "electron_density_of_states_mass_mₑ": 0.48, "effective_density_of_conduction_states_at_300_K_per_cm3": 8.3e+18, "conduction_bottom_at": "zone-boundary point k = (0, 1, 0)", "distance_to_the_next_conduction_band_eV": 0.88, "hole_mass_mₑ": 0.76, "hole_masses_by_direction_mₑ": {"along c": 0.3, "along b": 2.4, "along a": 5.0}, "hole_density_of_states_mass_mₑ": 1.4, "effective_density_of_valence_states_at_300_K_per_cm3": 3.9e+19, "valence_top_at": "Γ", "distance_to_the_next_valence_band_eV": 0.15}, "ground_state": {"method": "r²SCAN+rVV10", "program": "dft", "energy_above_hull_meV_per_atom": 28, "magnetic_order": "none"}, "run_times": {"this_property": ["r²SCAN+rVV10 single point with band energies (8 atoms, 48 k-points, bands at 56 k-points): 19 s on 4 vCPUs (AMD EPYC).", "r²SCAN+rVV10 single point with band energies, 5 runs (8 atoms, 48 k-points): from 9 s (bands at 120 k-points) to 12 s (bands at 320 k-points) on 16 vCPUs (AMD EPYC), summing to 53 s.", "BoltzTraP2, band interpolation and Boltzmann transport (8 atoms, 3 bands, 569 irreducible k-points): 19 s on 4 vCPUs (AMD EPYC).", "Together these used 17 vCPU-minutes."]}}